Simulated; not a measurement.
{"formula": "Na2AcInS4", "space_group": "Imma", "property": "orbital make-up of the electronic states", "method": {"name": "r²SCAN, with Löwdin's projections of the states", "program": "our DFT code", "known_error": "In our tests on 61 crystals, our DFT code and VASP agreed within 0.05 eV on a centre and 1 point on a share nine times in ten, but another choice of orbitals often changes a share by 10 to 60% of itself, and typically moves a centre by 0.1 eV, or by 0.3 for an early metal's d and 0.7 for a metal's p."}, "notes": ["Our DFT code projects the states on free atoms' orbitals, made orthogonal by Löwdin's method, and our own script averages over energy, so counts and shares are approximate.", "A shell's centre is the mean energy of the middle 80% of its filled states, over all its element's atoms, and its marks are the means around their 10% and 90% points. Its count includes its share of the bonds, so a formally empty shell has one too.", "Energies are from the valence-band top, and states are counted down to −12 eV, or −17 for In 5s, In 5p, Ac 6d and S 3p. A shell may have gaps between its marks, so its centre is a mean and needn't be a level. Weight in a distant band can pull a mark far out, and the centre too.", "The shares of the highest filled and the lowest empty state are means over any states that are degenerate with them. Those within 0.3 eV can differ, since a flatter band nearby can outweigh that state.", "The rest of the states lies in shells that aren't named, such as most elements' outer s, or in no orbital, as between the atoms. Most metals' empty p shells aren't projected on, so their neighbours' counts and shares take in part of that weight.", "The d shell of Ac is wide enough to take in part of the neighbours' states, so its weight in the filled states can be too high.", "The f shell of Ac is empty in the free atom, so its count is mixed in from other states, and its weight in the filled states depends much on the projection.", "These states are calculated without spin–orbit coupling, which would split In 5p.", "The remaining notes are on the crystal's structure and ground state.", "The gap in r²SCAN is typically 20 to 30% too narrow, by our tests."], "values": {"filled_shells": {"In 5s": {"electrons_per_atom": 0.9, "centre_eV": -5.19, "lower_mark_eV": -11.2, "upper_mark_eV": -4.2}, "In 5p": {"electrons_per_atom": 1.5, "centre_eV": null, "lower_mark_eV": null, "upper_mark_eV": -1.6}, "Ac 6d": {"electrons_per_atom": 1.8, "centre_eV": null, "lower_mark_eV": null, "upper_mark_eV": -0.7}, "Ac 5f": {"electrons_per_atom": 0.5, "centre_eV": -2.22, "lower_mark_eV": -10.1, "upper_mark_eV": -0.2}, "S 3p": {"electrons_per_atom": 4.8, "centre_eV": -1.31, "lower_mark_eV": -3.2, "upper_mark_eV": -0.3}}, "shares_within_0.3_eV_of_the_valence_band_top_percent": {"S 3p": 91, "Ac 5f": 4, "Ac 6d": 1, "the rest": 4}, "shares_within_0.3_eV_of_the_conduction_band_bottom_percent": {"In 5s": 39, "S 3p": 15, "Ac 6d": 14, "the rest": 31}, "shares_of_the_highest_filled_state_percent": {"S 3p": 91, "Ac 5f": 6, "the rest": 3}, "shares_of_the_lowest_empty_state_percent": {"In 5s": 39, "Ac 6d": 14, "S 3p": 9, "the rest": 38}}, "structure": {"cell": {"a": 7.901, "b": 8.522, "c": 11.531}, "sites": [["Na", "4a", 0, 0, 0], ["Na", "4c", 0.25, 0.25, 0.25], ["In", "4d", 0.25, 0.25, 0.75], ["Ac", "4b", 0, 0, 0.5], ["S", "8h", 0, 0.0356, 0.7561], ["S", "8i", 0.2443, 0.25, 0.9917]], "relaxed_in": "r²SCAN", "starting_structure": "a calculated one from the Alexandria database"}, "ground_state": {"method": "r²SCAN", "program": "our DFT code", "energy_above_hull_meV_per_atom": 70, "magnetic_order": "none"}, "notes_on_the_results": {"notes": ["Part of In 5p lies far down, among the s bands, which pull its lower mark down to −12.2 eV, and can pull its centre too, which comes out at −5.11 eV, so neither is given as a value.", "Part of Ac 6d lies far down, among the s bands, which pull its lower mark down to −11.2 eV, and can pull its centre too, which comes out at −3.50 eV, so neither is given as a value."]}, "run_times": {"this_property": ["Our DFT code, r²SCAN single point with density of states (16 atoms, 4×4×4 k-mesh, 9×9×9 k-mesh for the density of states): 22 s on 16 vCPUs (AMD EPYC)."]}}